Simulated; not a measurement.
{"formula": "FeNi3", "space_group": "Pm-3m", "property": "the elastic constants, and the bulk, shear and Young's moduli", "method": {"name": "small strains, starting from the crystal as relaxed in OFR2", "program": "VASP 6.6.1", "run_in": "OFR2", "as_run": ["VASP strained the relaxed crystal, in OFR2."], "in_general": "The cell is strained slightly along each independent direction, its atoms are relaxed, and the elastic constants are read from the stresses, in the ground state's own method and magnetic order. The moduli are Hill's means for a dense polycrystal at 0 K. They say how a perfect crystal gives at first, and nothing of when it yields or breaks. Our DFT code, VASP or ABINIT gives the forces and stresses, and our own scripts fit the constants to them. Outside our DFT code they also relax the atoms, and they correct VASP's stress for its cutoff."}, "notes": ["VASP strained the relaxed crystal, in OFR2."], "structure": {"cell": {"a": 3.495}, "sites": [["Fe", "1a", 0, 0, 0], ["Ni", "3c", 0, 0.5, 0.5]], "relaxed_in": "OFR2", "starting_structure": "a measured one from the Crystallography Open Database"}, "values": {"bulk_modulus_in_GPa": 229, "shear_modulus_in_GPa": 107, "Young's_modulus_in_GPa": 277}, "notes_on_the_results": {"notes": ["Elastic constants in GPa (atoms relaxed under strains of about 2%): C₁₁ = 320, C₁₂ = 183, C₄₄ = 144.", "A polycrystal, by Hill's mean: bulk modulus 229 GPa, shear modulus 107 GPa, Young's modulus 277 GPa, Poisson's ratio 0.30."]}, "run_times": {"this_calculation": ["The learned potential PET-OMat, finite-difference Hessian to precondition DFT's relaxation, 3 runs (4 atoms): 1 s each on 4 vCPUs (AMD EPYC), summing to 3 s.", "VASP, OFR2 relaxation in a fixed cell for the elastic constants, 2 runs (4 atoms, 21×21×21 k-mesh, spin-polarised, 1 step): 22 to 27 min each on 32 vCPUs (AMD EPYC).", "VASP, OFR2 relaxation in a fixed cell for the elastic constants (4 atoms, 21×21×21 k-mesh, spin-polarised, 1 step): 5.8 min on 16 vCPUs (AMD EPYC).", "Together these used 28 vCPU-hours."]}}